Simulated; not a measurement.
{"what": "The least recoil energy that knocks O off a surface, as in sputtering and in the ion step of plasma atomic layer etching", "surface": "a rearranged form of fluorinated β-Ga₂O₃(010), with terminal F and bridging F", "kick": "It's given to the O atom, 50° from the outward normal, towards one azimuth that was drawn at random from those with no atom straight ahead.", "series": "Other records change the material, its ending, the modifier, its coverage, the kicked atoms or the angle.", "method": "Born–Oppenheimer molecular dynamics in plane-wave PAW DFT, with r²SCAN in VASP, a cutoff of 400 eV and no dipole correction. It has Γ alone, Gaussian smearing of 0.08 eV, whose free energy it follows, and the PAW files F, Ga_d and O.", "search": "The kicked atoms are given one common velocity, and the rest start still, at 0 K. Velocity Verlet moves them on VASP's forces, with no thermostat and a time step that keeps each move under about 0.1 Å. As bonds stretch, the electrons are solved again from spin-polarised starts, and a lower state is taken. A trial near the threshold then goes back to about where that state became the lower. The energy that it still gains is added to the outward motion of the kicked atoms and their ligands. A trial ends once the leading atom has turned back, or has come clear, with whatever it carries, by 2.5 Å more than the covalent radii's sum and at least 4 Å, or by 0.8 Å less once it's over the whole slab and pulled by under 0.2 eV/Å. One that does neither in 1.6 ps or 700 steps, or that nears the slab's next image, counts as not leaving. One that is clear counts as leaving if it has energy to spare. That is its kinetic energy along the normal, less the binding that remains and the numerical drift of the total energy, of which a hot molecule, or one with atoms that weren't kicked, is charged only its rise's share. The binding comes from the slab and the fragment calculated apart, each neutral and as it stands. Kicks are tried until one that takes it off and one that doesn't lie within 6%. That assumes that a stronger kick never does less, which can fail where the atom runs into others or can take them with it. Where that seemed likely, a weaker kick was tried too.", "limits": "This is one site and one direction, and counts only the first flight. What leaves is taken to be neutral, and the electrons stay in their lowest state that was found. Their total spin is free to change, which a real flight may be too quick for, and would then cost more. There are no vibrations, which would spread the threshold, and no spin–orbit coupling, which would lower it for a heavy open-shell atom. It isn't the ion energy at which sputtering begins, since an ion passes on only part of its energy, and that has to be turned outwards.", "check_against_measurements": "Three thresholds in r²SCAN were checked against electron-beam damage. A threshold's largest part is the energy to free an atom, which was checked by 24 elements' cohesive energies, without zero-point or spin–orbit terms. In r²SCAN those are a mean of 0.36 eV (6%) off, and the differences between elements 0.51 eV (25%), of which 94% have the right sign. The three thresholds meet the marks that were set beforehand, and those differences miss theirs, of 20%. Neither check has a surface of this sort, so it's unchecked.", "slab": "Ga₄₈F₃₂O₅₆, over 137 Å². The slab was cut from the bulk crystal, with 6 planes, of which the lowest 2 are held. Some of the top layer's O were each exchanged for two F, at places that were sought with the learned potential PET-MAD and ranked in r²SCAN+rVV10. Its back has the same ending, which is held too. All that, and any count in its name, describes the surface as it was first made. A further search with nothing added, on learned potentials and then in DFT, found a rearranged form, which is the start here. Its energy against the first, in eV a cell, is -0.71 in r²SCAN+rVV10, -0.22 in RPBE and -0.39 in rev-vdW-DF2. Back bonds broken: 4 Ga–O and 4 Ga–F. New ones: 7 Ga–O and 4 Ga–F. A real surface needn't have this form. Its lattice is r²SCAN+rVV10's, from our DFT code. Its free atoms were relaxed in r²SCAN in VASP, to a largest force of 0.04 eV/Å.", "threshold_in_r²SCAN": {"eV": 11.8, "between_eV": [11.8, 12.45], "found": "where the spare energy vanishes, by interpolation", "the_O_leaves_just_above_it_as": "O", "ratio_to_the_frozen_removal_energy": 1.48}, "the_kicked_atoms": {"about": "In r²SCAN, before the kick. Bonds are judged by distance, up to 1.25 times the covalent radii's sum, but none is counted between a compound's cations, and only one for an H on a non-metal. Bader's charges scatter by about 0.1 e between like atoms.", "kicked_mass_Da": 16.0, "depth_of_the_O_under_the_highest_atom_Å": 1.75, "bonds_to_the_rest_Å": {"O–Ga": [1.83, 1.91, 1.92]}, "in_the_way": "Going straight, a kicked O would pass 2.13 Å from Ga 115. They're 3.34 Å apart at rest, and their covalent radii sum to 1.88.", "Bader_charges_e": {"the_kicked_O": -1.27, "mean_of_the_atoms_that_hold_it": {"Ga": 2.0}}, "the_slab's_gap_on_these_k_points_eV": 3.38}, "frozen_removal_energy": {"about": "The energy to take the kicked atoms far away with every atom frozen, theirs and the slab's, as single points on the r²SCAN structure. The slab and the free atoms are each neutral, and each the lowest that a few starting spins led to. The other methods start from r²SCAN's electronic states, and only rVV10 has long-range dispersion. Nothing relaxes, so it's more than a desorption energy.", "eV": {"r²SCAN": 7.98, "r²SCAN+rVV10": 8.09, "PBEsol": 8.09, "RPBE": 7.02, "HSE06": 7.76}, "the_methods": "agree that it costs energy", "spread_eV": 1.07, "spread_%_of_r²SCAN's": 13.4, "moments_in_r²SCAN_μB": {"free O": 2, "the slab that is left": 0.0}}, "trials_in_r²SCAN": [{"kick_eV": 10.71, "outcome": "the O turned back", "after_fs": 58, "steps_calculated": 34, "highest_rise_Å": 1.74, "gained_by_changes_of_spin_state_eV": 0.01, "drift_of_the_total_energy_%_of_the_kick": 0.9}, {"kick_eV": 11.8, "outcome": "O comes clear, but would fall back", "after_fs": 210, "steps_calculated": 91, "highest_rise_Å": 4.41, "kinetic_energy_along_the_normal_eV": 0.12, "binding_that_remains_eV": 0.03, "spare_eV": -0.02, "gained_by_changes_of_spin_state_eV": 0.04, "drift_of_the_total_energy_%_of_the_kick": 0.9}, {"kick_eV": 12.45, "outcome": "O leaves", "after_fs": 83, "steps_calculated": 51, "highest_rise_Å": 3.52, "kinetic_energy_along_the_normal_eV": 0.6, "binding_that_remains_eV": 0.12, "spare_eV": 0.38, "gained_by_changes_of_spin_state_eV": 0.07, "drift_of_the_total_energy_%_of_the_kick": 0.8}, {"kick_eV": 13.83, "outcome": "O leaves", "after_fs": 61, "steps_calculated": 51, "highest_rise_Å": 3.48, "kinetic_energy_along_the_normal_eV": 1.75, "binding_that_remains_eV": 0.13, "spare_eV": 1.54, "gained_by_changes_of_spin_state_eV": 0.11, "drift_of_the_total_energy_%_of_the_kick": 0.6}, {"kick_eV": 17.85, "outcome": "O leaves", "after_fs": 51, "steps_calculated": 59, "highest_rise_Å": 3.92, "kinetic_energy_along_the_normal_eV": 4.36, "binding_that_remains_eV": 0.07, "spare_eV": 4.2, "gained_by_changes_of_spin_state_eV": 0.06, "drift_of_the_total_energy_%_of_the_kick": 0.5}], "the_slowest_flight_that_left": {"about": "In r²SCAN, after the kick of 12.45 eV. The rise, the kinetic energy and the pull are along the normal, for the centre of mass of the kicked atoms with any ligands that hung on them, less any that have broken away. Their moment is that within the PAW spheres, which hold only part of it.", "columns": ["fs", "rise_Å", "kinetic_energy_eV", "the_cell's_potential_energy_eV", "pull_back_eV_per_Å", "moment_μB"], "rows": [[6.87, 0.53, 4.39, 2.92, 3.21, 0.0], [14.79, 1.03, 2.48, 7.67, 2.66, 0.47], [25.26, 1.56, 1.91, 8.12, 0.79, 1.19], [36.03, 2.04, 1.43, 9.09, 1.1, 1.35], [48.69, 2.52, 0.98, 10.41, 0.8, 1.46], [66.17, 3.06, 0.68, 10.35, 0.32, 1.55], [82.7, 3.52, 0.6, 9.61, 0.13, 1.57]], "hardest_pull_eV_per_Å": 4.36, "at_a_rise_of_Å": 0.84, "as_O_comes_clear": {"angle_from_the_normal_deg": 33, "kinetic_energy_of_its_sideways_motion_eV": 0.25, "kinetic_energy_of_the_slab_eV": 2.1, "largest_move_of_an_atom_of_the_slab_Å": 0.61}}, "least_energy_of_a_particle_that_could_give_the_kick": {"about": "By the kinematics of one elastic head-on collision, from the r²SCAN threshold. They hold only for one direct hit from behind the atom, as by an electron that has crossed a thin foil, and aren't thresholds for a plasma's ions.", "an_ion_eV": {"He": 18.5, "Ne": 12.0, "Ar": 14.5, "Kr": 22.0, "Xe": 30.6}, "an_electron_keV": 80.0}, "tests_of_the_method": {"The frozen removal energy in r²SCAN on a shifted 2×2 mesh": {"eV": 8.06, "difference_eV": 0.08, "difference_%": 1.0}}, "structure": {"about": "In Å, with atoms counted from 0.", "cell": [[11.595, 0.0, 0.0], [-2.913, 11.854, 0.0], [0.0, 0.0, 24.6]], "symbols": ["F", "F", "F", "F", "F", "F", "F", "F", "Ga", "Ga", "Ga", "Ga", "F", "F", "F", "F", "Ga", "Ga", "Ga", "Ga", "O", "O", "O", "O", "F", "F", "F", "F", "O", "O", "O", "O", "O", "O", "O", "O", "Ga", "Ga", "Ga", "Ga", "Ga", "Ga", "Ga", "Ga", "O", "O", "O", "O", "O", "O", "Ga", "Ga", "O", "O", "O", "O", "Ga", "Ga", "Ga", "Ga", "O", "O", "O", "Ga", "Ga", "O", "O", "O", "O", "Ga", "Ga", "Ga", "Ga", "O", "O", "O", "O", "Ga", "Ga", "F", "F", "Ga", "Ga", "O", "O", "Ga", "Ga", "O", "O", "O", "O", "Ga", "Ga", "Ga", "Ga", "O", "O", "O", "Ga", "Ga", "O", "O", "O", "O", "Ga", "Ga", "Ga", "Ga", "O", "O", "O", "O", "O", "Ga", "Ga", "Ga", "Ga", "O", "O", "O", "O", "F", "F", "O", "F", "F", "F", "F", "F", "F", "F", "F", "F", "F", "F", "F"], "positions": [[8.244, 10.016, 2.0], [0.421, 1.846, 2.002], [6.208, 1.847, 2.006], [2.45, 10.017, 2.001], [1.438, 5.93, 2.186], [7.235, 5.93, 2.186], [10.134, 5.93, 2.371], [4.337, 5.929, 2.371], [0.072, 5.023, 3.224], [8.6, 6.838, 3.224], [2.802, 6.839, 3.224], [5.868, 5.022, 3.224], [7.126, 11.844, 3.573], [1.545, 0.019, 3.572], [7.342, 0.02, 3.572], [1.327, 11.842, 3.574], [7.489, 9.884, 3.566], [1.18, 1.976, 3.566], [6.975, 1.976, 3.567], [1.692, 9.885, 3.566], [7.253, 3.825, 3.608], [1.418, 8.035, 3.608], [7.216, 8.034, 3.609], [1.456, 3.826, 3.609], [10.237, 3.793, 3.646], [-1.565, 8.067, 3.646], [4.232, 8.066, 3.645], [4.438, 3.794, 3.647], [0.161, 9.838, 4.921], [5.959, 9.839, 4.92], [8.508, 2.022, 4.923], [2.711, 2.022, 4.922], [0.003, 5.939, 4.832], [8.669, 5.922, 4.832], [5.8, 5.938, 4.832], [2.871, 5.923, 4.832], [-0.009, 7.841, 4.893], [8.68, 4.019, 4.893], [5.79, 7.84, 4.894], [2.882, 4.02, 4.894], [-1.396, 10.79, 5.053], [10.066, 1.071, 5.054], [4.402, 10.79, 5.053], [4.268, 1.071, 5.055], [8.567, 10.038, 5.085], [0.104, 1.822, 5.086], [5.9, 1.823, 5.087], [2.77, 10.037, 5.085], [-1.284, 7.899, 6.393], [9.956, 3.969, 6.386], [-0.033, 4.853, 6.335], [8.695, 7.009, 6.336], [-1.368, 11.777, 6.615], [10.062, 0.063, 6.605], [1.333, 8.006, 6.491], [7.336, 3.865, 6.479], [1.35, 1.843, 6.538], [7.344, 9.995, 6.574], [5.687, 7.768, 8.023], [3.004, 4.084, 7.931], [8.573, 2.083, 7.972], [0.124, 9.753, 8.054], [2.832, 5.993, 7.915], [4.342, 1.079, 8.17], [4.342, 10.813, 8.142], [5.929, 1.969, 8.044], [2.756, 9.907, 7.999], [4.354, 7.909, 9.489], [4.259, 4.006, 9.422], [5.846, 4.939, 9.543], [2.859, 6.887, 9.513], [7.187, 2.024, 9.479], [1.603, 9.828, 9.49], [7.232, 0.067, 9.639], [1.39, 11.797, 9.676], [7.426, 3.947, 9.538], [1.285, 7.904, 9.636], [4.472, 8.916, 11.103], [3.26, 3.783, 10.985], [5.796, 5.848, 11.043], [2.776, 5.76, 10.947], [5.832, -0.061, 11.112], [5.816, 11.975, 11.094], [-7.053, 7.87, 6.427], [4.151, 3.983, 6.391], [-5.836, 4.876, 6.363], [2.926, 7.012, 6.349], [-7.181, 11.813, 6.584], [4.256, 0.064, 6.606], [-4.46, 8.015, 6.467], [1.539, 3.849, 6.478], [-4.454, 1.87, 6.541], [1.528, 10.009, 6.534], [-0.137, 7.774, 7.918], [-2.806, 4.091, 7.921], [2.779, 2.074, 7.976], [-5.71, 9.792, 8.007], [-2.914, 5.993, 7.897], [-1.458, 1.078, 8.169], [-1.461, 10.76, 8.179], [0.15, 1.941, 8.047], [-3.069, 9.92, 8.092], [-1.33, 7.82, 9.488], [-1.546, 3.966, 9.406], [0.03, 4.842, 9.43], [-2.974, 6.985, 9.457], [1.401, 2.031, 9.472], [-4.392, 9.8, 9.549], [1.473, 0.012, 9.698], [-4.329, 11.831, 9.683], [1.617, 3.942, 9.488], [-4.502, 7.928, 9.399], [-5.717, 10.063, 10.901], [-0.171, 7.842, 10.939], [-2.637, 3.784, 10.937], [0.026, -0.03, 11.078], [0.011, 12.032, 11.074], [0.041, 5.875, 7.904], [2.722, 2.004, 10.826], [5.819, 5.863, 7.938], [5.597, 13.823, 10.833], [-1.428, 11.75, 12.277], [-1.912, 3.994, 12.508], [2.89, 9.937, 10.872], [0.038, 1.881, 10.858], [0.034, 5.896, 10.94], [-0.387, 7.965, 12.648], [4.338, 0.034, 12.296], [3.832, 3.931, 12.62], [4.342, 11.861, 12.336], [5.774, 1.844, 10.85], [7.306, 11.964, 12.309], [0.098, 9.905, 10.839], [-2.965, 9.932, 10.888], [-2.892, 5.844, 10.884], [4.192, 7.907, 12.493]], "held_atoms": [0, 1, 2, 3, 4, 5, 6, 7, 8, 9, 10, 11, 12, 13, 14, 15, 16, 17, 18, 19, 20, 21, 22, 23, 24, 25, 26, 27, 28, 29, 30, 31, 32, 33, 34, 35, 36, 37, 38, 39, 40, 41, 42, 43, 44, 45, 46, 47], "kicked_atoms": [112], "direction_of_the_kick": [0.736, 0.213, 0.643], "moves_of_over_0.2_Å_by_the_end_of_the_trial_at_12.45_eV": {"Ga 77": [0.27, 0.15, 0.01], "Ga 82": [0.12, 0.19, 0.31], "O 109": [0.03, -0.1, 0.21], "O 112": [2.41, 0.05, 3.52], "Ga 115": [0.02, 0.04, 0.22], "F 124": [-0.04, 0.07, -0.21], "F 131": [0.09, 0.61, -0.02], "F 133": [0.26, 0.05, -0.18]}}, "run_times": ["r²SCAN relaxation in VASP (136 atoms): 2,254 s on 32 vCPUs (AMD EPYC).", "single point in VASP (r²SCAN), 8 runs (135 to 136 atoms): 112 to 5,810 s each on 32 vCPUs (AMD EPYC, Intel Xeon).", "single points of a free atom or molecule in VASP, in several spin states (r²SCAN) (1 atoms): 37 s on 16 vCPUs (AMD EPYC).", "a leg of a r²SCAN trajectory in VASP, 19 runs (136 atoms): 1,475 to 5,753 s each on 32 vCPUs (AMD EPYC, Intel Xeon).", "single points in VASP (r²SCAN, r²SCAN+rVV10, PBEsol, RPBE), 2 runs (135 to 136 atoms): 310 to 411 s each on 32 vCPUs (AMD EPYC, Intel Xeon).", "single points of a free atom or molecule in VASP, in several spin states (r²SCAN, r²SCAN+rVV10, PBEsol, RPBE) (1 atoms): 45 s on 16 vCPUs (AMD EPYC).", "r²SCAN single point in VASP, with Bader's charges by critic2 (136 atoms): 145 s on 32 vCPUs (AMD EPYC).", "single points in VASP (r²SCAN, HSE06), 2 runs (135 to 136 atoms): 1,221 to 1,392 s each on 32 vCPUs (AMD EPYC, Intel Xeon).", "single points of a free atom or molecule in VASP, in several spin states (r²SCAN, HSE06) (1 atoms): 55 s on 16 vCPUs (AMD EPYC)."]}